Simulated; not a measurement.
{"formula": "Sc6Ru5Al", "space_group": "Immm", "property": "relaxed structure and formation energy", "method": {"name": "r²SCAN", "program": "dft", "known_error": "On alloys and other crystals with few anions or none in our tests, it missed measured formation enthalpies by 0.05 eV per atom and volumes by 1.5% on average. Its competing phases and elements may have used any of our builds. Put on one zero, their energies agreed within 0.13 meV per atom in nine of ten, but about one magnetic run in fifty ended in another state."}, "notes": ["A learned potential took the relaxation's first steps, and DFT finished it. No distortion of lower symmetry was looked for, except any that an order of spins or orbitals brings, so the crystal may be unstable against one.", "The hull is built from a list of measured and predicted phases of these elements, in the same method. Most of those were relaxed by a learned potential and then loosely by DFT, which in a few left the potential's cell as it was.", "In our tests the cohesive energies of 22 transition metals missed by 0.4 eV per atom on average, and a compound carries its elements' errors in proportion.", "The states at the Fermi level are averaged over about 0.1 eV.", "A label such as Sc1 counts that element's sites, in the structure's order.", "The formation energy is relative to hcp Sc (ferromagnetic in r²SCAN, unlike the real metal; the moments lower that metal by about 40 meV per Sc atom), hcp Ru and fcc Al.", "Our list of phases has no other structure of this formula, so none was compared."], "structure": {"cell": {"a": 4.546, "b": 6.49, "c": 13.593}, "sites": [["Sc", "4g", 0, 0.2333, 0], ["Sc", "8l", 0, 0.2584, 0.3277], ["Ru", "2b", 0, 0.5, 0.5], ["Ru", "4i", 0, 0, 0.1678], ["Ru", "4j", 0.5, 0, 0.3403], ["Al", "2c", 0.5, 0.5, 0]], "relaxed_in": "r²SCAN", "before_relaxation": {"source": "a calculated one from the Alexandria database", "space_group": "Immm", "cell": {"a": 4.557, "b": 6.538, "c": 13.628}, "sites": [["Sc", "4g", 0, 0.2335, 0], ["Sc", "8l", 0, 0.2583, 0.3277], ["Ru", "2b", 0, 0.5, 0.5], ["Ru", "4i", 0, 0, 0.1679], ["Ru", "4j", 0.5, 0, 0.3405], ["Al", "2c", 0.5, 0.5, 0]]}}, "values": {"formation_energy_eV_per_atom": -0.613, "energy_above_hull_meV_per_atom": 0, "cohesive_energy_eV_per_atom": 5.55, "band_gap_eV": 0.0, "states_at_fermi_level_per_eV_per_atom": 0.38, "unenhanced_sommerfeld_coefficient_mJ_per_K2_per_mol_of_atoms": 0.89, "density_g_per_cm3": 6.64, "volume_Å3_per_atom": 16.71, "magnetic_order": "none", "dimensions_of_bonding": 3, "is_polar": false, "nearest_neighbours_Å": {"Sc–Ru": 2.73, "Sc–Al": 2.86}, "neighbours": {"Sc1": "6 Ru (2 at 2.73, 2 at 2.74 and 2 at 2.78 Å), 2 Al at 2.86 Å and 6 Sc (1 at 3.03, 4 at 3.26 and 1 at 3.46 Å)", "Sc2": "7 Ru at 2.74 to 2.83 Å, 1 Al at 2.88 Å and 6 Sc at 3.10 to 3.35 Å", "Ru1": "8 Sc (4 at 2.73 and 4 at 2.82 Å), 4 Ru at 3.22 Å and 2 Al at 3.24 Å", "Ru2": "8 Sc (4 at 2.74 and 4 at 2.76 Å) and 6 Ru (2 at 3.22, 2 at 3.25 and 2 at 3.26 Å)", "Ru3": "8 Sc (2 at 2.77, 2 at 2.78 and 4 at 2.83 Å), 2 Al at 3.14 Å and 4 Ru (2 at 3.25 and 2 at 3.26 Å)", "Al": "8 Sc (4 at 2.86 and 4 at 2.88 Å) and 6 Ru (4 at 3.14 and 2 at 3.24 Å)"}, "lowest_mixture_of_other_formulas": [{"formula": "Sc5Ru4", "space_group": "I4/mmm", "share_of_atoms": 0.643, "formation_energy_eV_per_atom": -0.565, "structure_is_from": "our own calculations"}, {"formula": "Sc6Ru5Al7", "space_group": "P6_3/mcm", "share_of_atoms": 0.214, "formation_energy_eV_per_atom": -0.714, "structure_is_by_analogy": true}, {"formula": "ScRu", "space_group": "Pm-3m", "share_of_atoms": 0.143, "formation_energy_eV_per_atom": -0.559, "structure_is_from": "the Materials Project"}], "energy_above_that_mixture_meV_per_atom": -17}, "notes_on_the_results": {"notes": ["The relaxed crystal is itself among the listed phases, one from Alexandria.", "No lower state came from starting with parallel spins."]}, "run_times": {"relaxation_and_ground_state": ["The learned potential PET-MAD, first guess at the structure, which DFT may not use (12 atoms): 12 s on 4 vCPUs (Intel Xeon).", "r²SCAN single point, 4 runs (12 atoms): from 13 s (160 k-points, light settings) to 20 s (160 k-points, spin-polarised, light settings) on 4 vCPUs (AMD EPYC), summing to 70 s.", "r²SCAN single point (12 atoms, 480 k-points): 13 s on 16 vCPUs (AMD EPYC).", "r²SCAN relaxation, 2 runs (12 atoms): 12 s (192 k-points, 5 steps) and 16 s (480 k-points, 4 steps) on 16 vCPUs (AMD EPYC).", "r²SCAN single point with band energies (12 atoms, 240 k-points, bands at 193 k-points): 15 s on 16 vCPUs (AMD EPYC).", "Together these used 20 vCPU-minutes."]}}